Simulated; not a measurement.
{"formula": "RbPdAlF6", "space_group": "Pnma", "property": "shifts of the vibrations at Γ with pressure", "method": {"name": "harmonic modes at Γ, from force constants by displacements in r²SCAN, in cells with 2% less and more volume, with the shape and atoms relaxed, in the same magnetic order", "program": "The DFT code, with our own scripts for the modes and their slopes", "known_error": "We haven't tested a magnet's slopes against measurement, but in 14 insulators without moments, half of 62 measured slopes, all under 10 cm⁻¹ per GPa, were met within 0.4."}, "notes": ["A Grüneisen parameter is −d ln ν/d ln V, and a slope is that times the frequency over the bulk modulus, both at zero pressure and 0 K.", "Under 50 cm⁻¹ neither a Grüneisen parameter nor a slope counts as a value, since a small error in the forces can change them much.", "In our tests, two codes' Grüneisen parameters differed by up to 0.15 for lines above 170 cm⁻¹, and mostly by up to 0.4 for those from 90 to 150, and none under 90 was compared. For a line near 90 cm⁻¹ that pressure softens fast, they were −5.9 and −4.4.", "Polar modes are taken at their transverse frequencies.", "The remaining notes are on the crystal's structure and ground state.", "r²SCAN can choose the wrong magnetic order, or give one to a crystal that really has none."], "caution": "The crystal's structure or ground state is in some doubt; see the notes after the results.", "structure": {"cell": {"a": 7.265, "b": 7.116, "c": 10.059}, "sites": [["Rb", "4c", 0.03, 0.25, 0.369], ["Pd", "4c", 0.2121, 0.25, 0.7354], ["Al", "4a", 0, 0, 0], ["F", "4c", 0.0365, 0.25, 0.0126], ["F", "4c", 0.4509, 0.25, 0.8595], ["F", "8d", 0.1252, 0.5047, 0.8459], ["F", "8d", 0.2126, 0.5346, 0.0893]], "relaxed_in": "r²SCAN", "starting_structure": "a calculated one from the Materials Project"}, "values": {"highest_mode_slope_cm-1_per_GPa": 4.0, "highest_mode_gruneisen_parameter": 0.23, "least_gruneisen_parameter_of_modes_from_50_cm-1": -0.2, "modes": [{"frequency_cm-1": 23, "symmetry": "Au", "allowed_in": "neither Raman nor infrared", "gruneisen_parameter": null, "slope_cm-1_per_GPa": null, "kinetic_energy_and_motion": "Rb 86%"}, {"frequency_cm-1": 28, "symmetry": "B3g", "allowed_in": "Raman", "gruneisen_parameter": null, "slope_cm-1_per_GPa": null, "kinetic_energy_and_motion": "Rb 75%, F 25%"}, {"frequency_cm-1": 38, "symmetry": "Ag", "allowed_in": "Raman", "gruneisen_parameter": null, "slope_cm-1_per_GPa": null, "kinetic_energy_and_motion": "Rb 42%, F 37%, Pd 22%"}, {"frequency_cm-1": 43, "symmetry": "B2u", "allowed_in": "infrared", "gruneisen_parameter": null, "slope_cm-1_per_GPa": null, "kinetic_energy_and_motion": "Rb 73%, F 16%"}, {"frequency_cm-1": 52, "symmetry": "B1g", "allowed_in": "Raman", "gruneisen_parameter": 4.4, "slope_cm-1_per_GPa": 6.0, "kinetic_energy_and_motion": "Rb 96%"}, {"frequency_cm-1": 53, "symmetry": "Ag", "allowed_in": "Raman", "gruneisen_parameter": 5.5, "slope_cm-1_per_GPa": 7.5, "kinetic_energy_and_motion": "Rb 72%, F 16%"}, {"frequency_cm-1": 58, "symmetry": "B3u", "allowed_in": "infrared", "gruneisen_parameter": 5.7, "slope_cm-1_per_GPa": 8.5, "kinetic_energy_and_motion": "Rb 74%"}, {"frequency_cm-1": 60, "symmetry": "B1u", "allowed_in": "infrared", "gruneisen_parameter": 1.3, "slope_cm-1_per_GPa": 2.1, "kinetic_energy_and_motion": "Rb 76%, F 15%"}, {"frequency_cm-1": 61, "symmetry": "B2g", "allowed_in": "Raman", "gruneisen_parameter": 2.8, "slope_cm-1_per_GPa": 4.4, "kinetic_energy_and_motion": "Rb 78%"}, {"frequency_cm-1": 65, "symmetry": "B2g", "allowed_in": "Raman", "gruneisen_parameter": 4.7, "slope_cm-1_per_GPa": 7.8, "kinetic_energy_and_motion": "Rb 76%"}, {"frequency_cm-1": 72, "symmetry": "B1u", "allowed_in": "infrared", "gruneisen_parameter": 5.5, "slope_cm-1_per_GPa": 10.2, "kinetic_energy_and_motion": "Rb 77%"}, {"frequency_cm-1": 73, "symmetry": "Au", "allowed_in": "neither Raman nor infrared", "gruneisen_parameter": 2.0, "slope_cm-1_per_GPa": 3.8, "kinetic_energy_and_motion": "F 78%"}, {"frequency_cm-1": 75, "symmetry": "B3u", "allowed_in": "infrared", "gruneisen_parameter": 4.5, "slope_cm-1_per_GPa": 8.7, "kinetic_energy_and_motion": "Rb 98%"}, {"frequency_cm-1": 75, "symmetry": "B2g", "allowed_in": "Raman", "gruneisen_parameter": 2.3, "slope_cm-1_per_GPa": 4.5, "kinetic_energy_and_motion": "F 84%"}, {"frequency_cm-1": 81, "symmetry": "Ag", "allowed_in": "Raman", "gruneisen_parameter": 3.8, "slope_cm-1_per_GPa": 7.9, "kinetic_energy_and_motion": "Rb 81%"}, {"frequency_cm-1": 90, "symmetry": "B3g", "allowed_in": "Raman", "gruneisen_parameter": 0.6, "slope_cm-1_per_GPa": 1.5, "kinetic_energy_and_motion": "F 65%, Pd 18%, Rb 17%"}, {"frequency_cm-1": 90, "symmetry": "B1u", "allowed_in": "infrared", "gruneisen_parameter": 2.2, "slope_cm-1_per_GPa": 5.1, "kinetic_energy_and_motion": "F 70%, Al 17%"}, {"frequency_cm-1": 94, "symmetry": "B1g", "allowed_in": "Raman", "gruneisen_parameter": 2.8, "slope_cm-1_per_GPa": 6.7, "kinetic_energy_and_motion": "F 97%"}, {"frequency_cm-1": 99, "symmetry": "Au", "allowed_in": "neither Raman nor infrared", "gruneisen_parameter": -0.2, "slope_cm-1_per_GPa": -0.5, "kinetic_energy_and_motion": "F 88%"}, {"frequency_cm-1": 99, "symmetry": "Ag", "allowed_in": "Raman", "gruneisen_parameter": 0.9, "slope_cm-1_per_GPa": 2.3, "kinetic_energy_and_motion": "Pd 51%, F 48%"}, {"frequency_cm-1": 102, "symmetry": "B2g", "allowed_in": "Raman", "gruneisen_parameter": 2.5, "slope_cm-1_per_GPa": 6.4, "kinetic_energy_and_motion": "F 49%, Rb 27%, Pd 23%"}, {"frequency_cm-1": 102, "symmetry": "B1g", "allowed_in": "Raman", "gruneisen_parameter": 0.6, "slope_cm-1_per_GPa": 1.5, "kinetic_energy_and_motion": "Pd 50%, F 50%"}, {"frequency_cm-1": 106, "symmetry": "B3g", "allowed_in": "Raman", "gruneisen_parameter": -0.2, "slope_cm-1_per_GPa": -0.6, "kinetic_energy_and_motion": "F 84%"}, {"frequency_cm-1": 116, "symmetry": "Ag", "allowed_in": "Raman", "gruneisen_parameter": 0.6, "slope_cm-1_per_GPa": 1.9, "kinetic_energy_and_motion": "F 69%, Pd 28%"}, {"frequency_cm-1": 116, "symmetry": "B3u", "allowed_in": "infrared", "gruneisen_parameter": 0.4, "slope_cm-1_per_GPa": 1.1, "kinetic_energy_and_motion": "Pd 64%, F 28%"}, {"frequency_cm-1": 117, "symmetry": "Au", "allowed_in": "neither Raman nor infrared", "gruneisen_parameter": 0.1, "slope_cm-1_per_GPa": 0.2, "kinetic_energy_and_motion": "Pd 80%, F 19%"}, {"frequency_cm-1": 130, "symmetry": "B2u", "allowed_in": "infrared", "gruneisen_parameter": 0.6, "slope_cm-1_per_GPa": 2.1, "kinetic_energy_and_motion": "F 78%, Al 16%"}, {"frequency_cm-1": 133, "symmetry": "B1u", "allowed_in": "infrared", "gruneisen_parameter": 0.8, "slope_cm-1_per_GPa": 2.6, "kinetic_energy_and_motion": "Pd 50%, F 39%"}, {"frequency_cm-1": 134, "symmetry": "B2g", "allowed_in": "Raman", "gruneisen_parameter": 0.6, "slope_cm-1_per_GPa": 2.2, "kinetic_energy_and_motion": "Pd 50%, F 46%"}, {"frequency_cm-1": 134, "symmetry": "B2u", "allowed_in": "infrared", "gruneisen_parameter": 0.6, "slope_cm-1_per_GPa": 2.0, "kinetic_energy_and_motion": "F 79%, Al 17%"}, {"frequency_cm-1": 138, "symmetry": "B3u", "allowed_in": "infrared", "gruneisen_parameter": 1.2, "slope_cm-1_per_GPa": 4.4, "kinetic_energy_and_motion": "F 70%, Al 17%"}, {"frequency_cm-1": 138, "symmetry": "B3g", "allowed_in": "Raman", "gruneisen_parameter": 0.6, "slope_cm-1_per_GPa": 2.3, "kinetic_energy_and_motion": "Pd 53%, F 47%"}, {"frequency_cm-1": 145, "symmetry": "B3u", "allowed_in": "infrared", "gruneisen_parameter": 0.5, "slope_cm-1_per_GPa": 2.0, "kinetic_energy_and_motion": "Pd 47%, F 45%"}, {"frequency_cm-1": 149, "symmetry": "Au", "allowed_in": "neither Raman nor infrared", "gruneisen_parameter": 0.8, "slope_cm-1_per_GPa": 3.2, "kinetic_energy_and_motion": "F 82%, Al 18%"}, {"frequency_cm-1": 151, "symmetry": "Ag", "allowed_in": "Raman", "gruneisen_parameter": 0.8, "slope_cm-1_per_GPa": 2.9, "kinetic_energy_and_motion": "F 91%"}, {"frequency_cm-1": 159, "symmetry": "B2g", "allowed_in": "Raman", "gruneisen_parameter": 1.0, "slope_cm-1_per_GPa": 4.2, "kinetic_energy_and_motion": "F 91%"}, {"frequency_cm-1": 166, "symmetry": "B1u", "allowed_in": "infrared", "gruneisen_parameter": 0.7, "slope_cm-1_per_GPa": 2.9, "kinetic_energy_and_motion": "Pd 56%, F 40%"}, {"frequency_cm-1": 172, "symmetry": "B2u", "allowed_in": "infrared", "gruneisen_parameter": -0.06, "slope_cm-1_per_GPa": -0.3, "kinetic_energy_and_motion": "F 80%"}, {"frequency_cm-1": 182, "symmetry": "B1g", "allowed_in": "Raman", "gruneisen_parameter": -0.06, "slope_cm-1_per_GPa": -0.3, "kinetic_energy_and_motion": "F 73%, Pd 24%"}, {"frequency_cm-1": 190, "symmetry": "B2g", "allowed_in": "Raman", "gruneisen_parameter": 0.63, "slope_cm-1_per_GPa": 3.1, "kinetic_energy_and_motion": "Pd 59%, F 41%"}, {"frequency_cm-1": 200, "symmetry": "Ag", "allowed_in": "Raman", "gruneisen_parameter": 0.84, "slope_cm-1_per_GPa": 4.3, "kinetic_energy_and_motion": "F 55%, Pd 45%"}, {"frequency_cm-1": 201, "symmetry": "Au", "allowed_in": "neither Raman nor infrared", "gruneisen_parameter": 0.67, "slope_cm-1_per_GPa": 3.4, "kinetic_energy_and_motion": "F 78%, Al 21%"}, {"frequency_cm-1": 210, "symmetry": "B3u", "allowed_in": "infrared", "gruneisen_parameter": 0.47, "slope_cm-1_per_GPa": 2.5, "kinetic_energy_and_motion": "F 98%"}, {"frequency_cm-1": 211, "symmetry": "B1u", "allowed_in": "infrared", "gruneisen_parameter": 0.54, "slope_cm-1_per_GPa": 2.9, "kinetic_energy_and_motion": "F 98%"}, {"frequency_cm-1": 220, "symmetry": "B3u", "allowed_in": "infrared", "gruneisen_parameter": 0.47, "slope_cm-1_per_GPa": 2.7, "kinetic_energy_and_motion": "F 98%"}, {"frequency_cm-1": 227, "symmetry": "B2u", "allowed_in": "infrared", "gruneisen_parameter": 0.7, "slope_cm-1_per_GPa": 4.1, "kinetic_energy_and_motion": "F 81%"}, {"frequency_cm-1": 231, "symmetry": "B1u", "allowed_in": "infrared", "gruneisen_parameter": 0.27, "slope_cm-1_per_GPa": 1.6, "kinetic_energy_and_motion": "F 97%"}, {"frequency_cm-1": 236, "symmetry": "B2u", "allowed_in": "infrared", "gruneisen_parameter": 0.7, "slope_cm-1_per_GPa": 4.2, "kinetic_energy_and_motion": "F 70%, Pd 18%"}, {"frequency_cm-1": 251, "symmetry": "Au", "allowed_in": "neither Raman nor infrared", "gruneisen_parameter": 0.47, "slope_cm-1_per_GPa": 3.0, "kinetic_energy_and_motion": "F 81%"}, {"frequency_cm-1": 255, "symmetry": "B3g", "allowed_in": "Raman", "gruneisen_parameter": 0.71, "slope_cm-1_per_GPa": 4.6, "kinetic_energy_and_motion": "F 98%"}, {"frequency_cm-1": 256, "symmetry": "B1g", "allowed_in": "Raman", "gruneisen_parameter": 0.31, "slope_cm-1_per_GPa": 2.0, "kinetic_energy_and_motion": "F 97%"}, {"frequency_cm-1": 264, "symmetry": "B3u", "allowed_in": "infrared", "gruneisen_parameter": 0.74, "slope_cm-1_per_GPa": 5.0, "kinetic_energy_and_motion": "F 94%"}, {"frequency_cm-1": 271, "symmetry": "B1u", "allowed_in": "infrared", "gruneisen_parameter": 0.7, "slope_cm-1_per_GPa": 4.9, "kinetic_energy_and_motion": "F 98%"}, {"frequency_cm-1": 273, "symmetry": "Ag", "allowed_in": "Raman", "gruneisen_parameter": 1.79, "slope_cm-1_per_GPa": 12.5, "kinetic_energy_and_motion": "F 99%"}, {"frequency_cm-1": 280, "symmetry": "B3u", "allowed_in": "infrared", "gruneisen_parameter": 1.8, "slope_cm-1_per_GPa": 13.0, "kinetic_energy_and_motion": "F 98%"}, {"frequency_cm-1": 293, "symmetry": "B1g", "allowed_in": "Raman", "gruneisen_parameter": 0.77, "slope_cm-1_per_GPa": 5.8, "kinetic_energy_and_motion": "F 91%"}, {"frequency_cm-1": 299, "symmetry": "B3g", "allowed_in": "Raman", "gruneisen_parameter": 0.33, "slope_cm-1_per_GPa": 2.5, "kinetic_energy_and_motion": "F 87%"}, {"frequency_cm-1": 308, "symmetry": "B2g", "allowed_in": "Raman", "gruneisen_parameter": 0.78, "slope_cm-1_per_GPa": 6.2, "kinetic_energy_and_motion": "F 94%"}, {"frequency_cm-1": 311, "symmetry": "B1u", "allowed_in": "infrared", "gruneisen_parameter": 0.78, "slope_cm-1_per_GPa": 6.2, "kinetic_energy_and_motion": "F 92%"}, {"frequency_cm-1": 311, "symmetry": "Ag", "allowed_in": "Raman", "gruneisen_parameter": 0.56, "slope_cm-1_per_GPa": 4.5, "kinetic_energy_and_motion": "F 100%"}, {"frequency_cm-1": 322, "symmetry": "B3g", "allowed_in": "Raman", "gruneisen_parameter": 0.58, "slope_cm-1_per_GPa": 4.8, "kinetic_energy_and_motion": "F 96%"}, {"frequency_cm-1": 326, "symmetry": "Au", "allowed_in": "neither Raman nor infrared", "gruneisen_parameter": 0.16, "slope_cm-1_per_GPa": 1.3, "kinetic_energy_and_motion": "F 65%, Al 35%"}, {"frequency_cm-1": 330, "symmetry": "B1g", "allowed_in": "Raman", "gruneisen_parameter": 0.39, "slope_cm-1_per_GPa": 3.3, "kinetic_energy_and_motion": "F 91%"}, {"frequency_cm-1": 331, "symmetry": "B2u", "allowed_in": "infrared", "gruneisen_parameter": 0.11, "slope_cm-1_per_GPa": 1.0, "kinetic_energy_and_motion": "F 61%, Al 38%"}, {"frequency_cm-1": 334, "symmetry": "B1u", "allowed_in": "infrared", "gruneisen_parameter": 1.49, "slope_cm-1_per_GPa": 12.8, "kinetic_energy_and_motion": "F 65%, Pd 35%"}, {"frequency_cm-1": 339, "symmetry": "B3u", "allowed_in": "infrared", "gruneisen_parameter": 0.89, "slope_cm-1_per_GPa": 7.7, "kinetic_energy_and_motion": "F 93%"}, {"frequency_cm-1": 341, "symmetry": "B2g", "allowed_in": "Raman", "gruneisen_parameter": 0.69, "slope_cm-1_per_GPa": 6.0, "kinetic_energy_and_motion": "F 86%"}, {"frequency_cm-1": 352, "symmetry": "Ag", "allowed_in": "Raman", "gruneisen_parameter": 0.59, "slope_cm-1_per_GPa": 5.3, "kinetic_energy_and_motion": "F 99%"}, {"frequency_cm-1": 354, "symmetry": "B2g", "allowed_in": "Raman", "gruneisen_parameter": 0.5, "slope_cm-1_per_GPa": 4.6, "kinetic_energy_and_motion": "F 99%"}, {"frequency_cm-1": 364, "symmetry": "Au", "allowed_in": "neither Raman nor infrared", "gruneisen_parameter": 0.23, "slope_cm-1_per_GPa": 2.2, "kinetic_energy_and_motion": "F 61%, Al 38%"}, {"frequency_cm-1": 369, "symmetry": "B2u", "allowed_in": "infrared", "gruneisen_parameter": 0.07, "slope_cm-1_per_GPa": 0.7, "kinetic_energy_and_motion": "F 70%, Al 27%"}, {"frequency_cm-1": 370, "symmetry": "B2g", "allowed_in": "Raman", "gruneisen_parameter": 0.77, "slope_cm-1_per_GPa": 7.3, "kinetic_energy_and_motion": "F 88%"}, {"frequency_cm-1": 371, "symmetry": "Ag", "allowed_in": "Raman", "gruneisen_parameter": 0.49, "slope_cm-1_per_GPa": 4.7, "kinetic_energy_and_motion": "F 100%"}, {"frequency_cm-1": 388, "symmetry": "B2u", "allowed_in": "infrared", "gruneisen_parameter": 0.34, "slope_cm-1_per_GPa": 3.4, "kinetic_energy_and_motion": "F 63%, Al 32%"}, {"frequency_cm-1": 389, "symmetry": "B2g", "allowed_in": "Raman", "gruneisen_parameter": 0.92, "slope_cm-1_per_GPa": 9.2, "kinetic_energy_and_motion": "F 97%"}, {"frequency_cm-1": 392, "symmetry": "B3u", "allowed_in": "infrared", "gruneisen_parameter": 0.12, "slope_cm-1_per_GPa": 1.2, "kinetic_energy_and_motion": "F 77%, Al 23%"}, {"frequency_cm-1": 394, "symmetry": "B1u", "allowed_in": "infrared", "gruneisen_parameter": 0.11, "slope_cm-1_per_GPa": 1.1, "kinetic_energy_and_motion": "F 72%, Al 24%"}, {"frequency_cm-1": 399, "symmetry": "Au", "allowed_in": "neither Raman nor infrared", "gruneisen_parameter": 0.23, "slope_cm-1_per_GPa": 2.3, "kinetic_energy_and_motion": "F 68%, Al 24%"}, {"frequency_cm-1": 402, "symmetry": "Ag", "allowed_in": "Raman", "gruneisen_parameter": 0.71, "slope_cm-1_per_GPa": 7.3, "kinetic_energy_and_motion": "F 89%"}, {"frequency_cm-1": 408, "symmetry": "B3u", "allowed_in": "infrared", "gruneisen_parameter": 0.96, "slope_cm-1_per_GPa": 10.1, "kinetic_energy_and_motion": "F 83%, Pd 16%"}, {"frequency_cm-1": 409, "symmetry": "B1g", "allowed_in": "Raman", "gruneisen_parameter": 0.53, "slope_cm-1_per_GPa": 5.6, "kinetic_energy_and_motion": "F 100%; stretches Al–F"}, {"frequency_cm-1": 410, "symmetry": "B1u", "allowed_in": "infrared", "gruneisen_parameter": 0.8, "slope_cm-1_per_GPa": 8.4, "kinetic_energy_and_motion": "F 95%"}, {"frequency_cm-1": 416, "symmetry": "Ag", "allowed_in": "Raman", "gruneisen_parameter": 0.76, "slope_cm-1_per_GPa": 8.1, "kinetic_energy_and_motion": "F 92%"}, {"frequency_cm-1": 421, "symmetry": "B3g", "allowed_in": "Raman", "gruneisen_parameter": 0.38, "slope_cm-1_per_GPa": 4.1, "kinetic_energy_and_motion": "F 99%; stretches Al–F"}, {"frequency_cm-1": 422, "symmetry": "B1u", "allowed_in": "infrared", "gruneisen_parameter": 0.3, "slope_cm-1_per_GPa": 3.3, "kinetic_energy_and_motion": "F 73%, Al 26%"}, {"frequency_cm-1": 426, "symmetry": "B3u", "allowed_in": "infrared", "gruneisen_parameter": 0.25, "slope_cm-1_per_GPa": 2.8, "kinetic_energy_and_motion": "F 74%, Al 20%"}, {"frequency_cm-1": 445, "symmetry": "B3g", "allowed_in": "Raman", "gruneisen_parameter": 0.62, "slope_cm-1_per_GPa": 7.1, "kinetic_energy_and_motion": "F 100%; stretches Al–F"}, {"frequency_cm-1": 453, "symmetry": "B1g", "allowed_in": "Raman", "gruneisen_parameter": 0.54, "slope_cm-1_per_GPa": 6.3, "kinetic_energy_and_motion": "F 100%; stretches Al–F"}, {"frequency_cm-1": 482, "symmetry": "B2g", "allowed_in": "Raman", "gruneisen_parameter": 0.45, "slope_cm-1_per_GPa": 5.6, "kinetic_energy_and_motion": "F 100%"}, {"frequency_cm-1": 547, "symmetry": "B2g", "allowed_in": "Raman", "gruneisen_parameter": 0.24, "slope_cm-1_per_GPa": 3.4, "kinetic_energy_and_motion": "F 98%; stretches Al–F"}, {"frequency_cm-1": 553, "symmetry": "Ag", "allowed_in": "Raman", "gruneisen_parameter": 0.23, "slope_cm-1_per_GPa": 3.2, "kinetic_energy_and_motion": "F 100%; stretches Al–F"}, {"frequency_cm-1": 577, "symmetry": "Au", "allowed_in": "neither Raman nor infrared", "gruneisen_parameter": 0.33, "slope_cm-1_per_GPa": 4.8, "kinetic_energy_and_motion": "Al 54%, F 46%; stretches Al–F"}, {"frequency_cm-1": 577, "symmetry": "B2u", "allowed_in": "infrared", "gruneisen_parameter": 0.33, "slope_cm-1_per_GPa": 4.8, "kinetic_energy_and_motion": "Al 53%, F 47%; stretches Al–F"}, {"frequency_cm-1": 582, "symmetry": "B1u", "allowed_in": "infrared", "gruneisen_parameter": 0.4, "slope_cm-1_per_GPa": 6.0, "kinetic_energy_and_motion": "Al 59%, F 41%; stretches Al–F"}, {"frequency_cm-1": 582, "symmetry": "B3u", "allowed_in": "infrared", "gruneisen_parameter": 0.38, "slope_cm-1_per_GPa": 5.7, "kinetic_energy_and_motion": "Al 62%, F 38%; stretches Al–F"}, {"frequency_cm-1": 591, "symmetry": "B1u", "allowed_in": "infrared", "gruneisen_parameter": 0.47, "slope_cm-1_per_GPa": 7.1, "kinetic_energy_and_motion": "Al 89%; stretches Al–F"}, {"frequency_cm-1": 596, "symmetry": "Au", "allowed_in": "neither Raman nor infrared", "gruneisen_parameter": 0.42, "slope_cm-1_per_GPa": 6.4, "kinetic_energy_and_motion": "Al 55%, F 45%; stretches Al–F"}, {"frequency_cm-1": 597, "symmetry": "B3u", "allowed_in": "infrared", "gruneisen_parameter": 0.49, "slope_cm-1_per_GPa": 7.5, "kinetic_energy_and_motion": "Al 84%, F 16%; stretches Al–F"}, {"frequency_cm-1": 598, "symmetry": "B2u", "allowed_in": "infrared", "gruneisen_parameter": 0.43, "slope_cm-1_per_GPa": 6.7, "kinetic_energy_and_motion": "Al 56%, F 44%; stretches Al–F"}, {"frequency_cm-1": 634, "symmetry": "B1u", "allowed_in": "infrared", "gruneisen_parameter": 0.29, "slope_cm-1_per_GPa": 4.7, "kinetic_energy_and_motion": "Al 53%, F 47%; stretches Al–F"}, {"frequency_cm-1": 643, "symmetry": "B3g", "allowed_in": "Raman", "gruneisen_parameter": 0.48, "slope_cm-1_per_GPa": 8.0, "kinetic_energy_and_motion": "F 100%; stretches Al–F"}, {"frequency_cm-1": 647, "symmetry": "B1g", "allowed_in": "Raman", "gruneisen_parameter": 0.46, "slope_cm-1_per_GPa": 7.7, "kinetic_energy_and_motion": "F 99%; stretches Al–F"}, {"frequency_cm-1": 660, "symmetry": "Au", "allowed_in": "neither Raman nor infrared", "gruneisen_parameter": 0.86, "slope_cm-1_per_GPa": 14.6, "kinetic_energy_and_motion": "F 76%, Al 24%; stretches Al–F"}, {"frequency_cm-1": 660, "symmetry": "B2u", "allowed_in": "infrared", "gruneisen_parameter": 0.86, "slope_cm-1_per_GPa": 14.6, "kinetic_energy_and_motion": "F 76%, Al 24%; stretches Al–F"}, {"frequency_cm-1": 674, "symmetry": "B3u", "allowed_in": "infrared", "gruneisen_parameter": 0.23, "slope_cm-1_per_GPa": 4.0, "kinetic_energy_and_motion": "Al 57%, F 43%; stretches Al–F"}], "bulk_modulus_GPa": 39, "percent_change_of_axes_for_1_percent_of_volume": {"a": 0.58, "b": 0.2, "c": 0.22}}, "ground_state": {"method": "r²SCAN", "program": "dft", "energy_above_hull_meV_per_atom": 0, "magnetic_order": "antiferromagnetic"}, "notes_on_the_results": {"notes": ["A separate calculation of its harmonic spectrum, by frozen waves, found no imaginary mode at its own wavevectors.", "The remaining notes are on the crystal's structure and ground state.", "Without a U, the gap in r²SCAN of a compound with moments on an open d shell can be several times too narrow."]}, "run_times": {"this_property": ["r²SCAN relaxation in a fixed cell, 6 runs (36 atoms, 72 k-points, spin-polarised): from 64 s (2 steps) to 2.1 min (5 steps) on 16 vCPUs (AMD EPYC), summing to 9.6 min.", "r²SCAN finite-difference Γ-point phonons with their ground state, 3 runs (36 atoms, 36 k-points, spin-polarised): 32 to 47 min each on 16 vCPUs (Intel Xeon), summing to 1.8 h.", "Together these used 32 vCPU-hours."]}}